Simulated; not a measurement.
{"formula": "AgAuSn2", "space_group": "P2_1/m", "property": "Bader charges", "method": {"name": "r²SCAN, with Bader's analysis of the density", "program": "our DFT code", "known_error": "In our tests on over 100 crystals, our DFT code's and VASP's mean charges of an element differed by 0.01 e in the median, and by about 0.3 e at most, in perchlorates, where our DFT code's match a calculation with all the electrons."}, "notes": ["Sites are numbered by element in the order of the structure's list, and are given only where an element's atoms differ by 0.05 e or more.", "A Bader charge is not an oxidation state: in a salt it's usually smaller, and in an alloy it also counts how the atoms share the space.", "Our own script averages the atoms' charges, and gives any maximum of the density on a bond between two like atoms of a non-metal or metalloid to those atoms.", "Electrons between the atoms, as in an electride, count as an atom's unless the density has a maximum there.", "The values leave out spin–orbit coupling.", "The remaining notes are on the crystal's structure and ground state.", "r²SCAN puts grey tin, the reference for Sn, about 0.1 eV per atom too far below white tin, the metal (against the real difference in Mehl et al., arXiv:2010.07168). So a metal's formation energy can be about 0.1 eV too high for each Sn atom, as our fit to measured intermetallics also finds, with a wide scatter. That changes its energy above the hull only where elemental Sn is a competing phase."], "structure": {"cell": {"a": 5.528, "b": 4.325, "c": 8.098, "beta": 113.01}, "sites": [["Ag", "2e", 0.2187, 0.25, 0.3033], ["Au", "2e", 0.1525, 0.25, 0.8057], ["Sn", "2e", 0.709, 0.25, 0.9358], ["Sn", "2e", 0.7652, 0.25, 0.4181]], "relaxed_in": "r²SCAN", "starting_structure": "a calculated one from the Alexandria database"}, "values": {"mean_charges_e": {"Ag": -0.13, "Au": -0.83, "Sn": 0.48}, "charges_of_unlike_sites_e": {"Sn1": 0.57, "Sn2": 0.39}, "mean_basin_volumes_Å3": {"Ag": 20.4, "Au": 23.5, "Sn": 22.6}}, "ground_state": {"method": "r²SCAN", "program": "our DFT code", "energy_above_hull_meV_per_atom": 90, "magnetic_order": "none"}, "run_times": {"this_property": ["Our DFT code, r²SCAN single point with Bader charges (8 atoms, 490 k-points): 13 s on 16 vCPUs (AMD EPYC)."]}}